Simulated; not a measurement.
{"formula": "BaCaNb4O12", "space_group": "P4/mmm", "property": "refractive index and optical absorption", "method": {"name": "r²SCAN by independent particles, moved to HSE06's gap, without excitons, local fields, phonons or spin–orbit coupling", "program": "dft", "known_error": "In our tests on 54 crystals with direct gaps over 1.2 eV, it missed the refractive index measured below the gap by 3% on average, while Abbe numbers were about a quarter too high, and absorption near the edge was often only half the measured."}, "notes": ["The onsets share the error of HSE06's gap. In our tests on 25 oxides of early transition metals to which it gave 2 to 4 eV, HSE06 missed the measured gap, mostly an edge of absorption, by 0.4 eV on average, and was usually too wide.", "The remaining notes are on the crystal's structure and ground state.", "The gap in r²SCAN is typically 20 to 30% too narrow, by our tests."], "values": {"refractive_index_at_long_wavelengths": 2.26, "electronic_permittivity": 5.13, "refractive_index_at_589_nm": 2.38, "birefringence_at_long_wavelengths": 0.001, "birefringence_at_589_nm": 0.001, "abbe_number": 14, "onset_of_direct_absorption_at_1_per_μm_eV": 3.32, "onset_above_band_gap_eV": 0.53, "onset_of_direct_absorption_at_10_per_μm_eV": 3.74, "direct_absorption_at_589_nm_per_μm": 0, "efficiency_of_an_ideal_solar_cell_0.5_μm_thick_by_direct_absorption_percent": 3.3}, "structure": {"cell": {"a": 5.607, "c": 7.923}, "sites": [["Ba", "1a", 0, 0, 0], ["Ca", "1d", 0.5, 0.5, 0.5], ["Nb", "4i", 0, 0.5, 0.2533], ["O", "2e", 0, 0.5, 0.5], ["O", "2f", 0, 0.5, 0], ["O", "8r", 0.253, 0.253, 0.2574]], "relaxed_in": "r²SCAN", "starting_structure": "a calculated one from the Materials Project"}, "ground_state": {"method": "r²SCAN", "program": "dft", "energy_above_hull_meV_per_atom": 113, "magnetic_order": "none"}, "notes_on_the_results": {"notes": ["Every transition is moved up by 0.89 eV, which makes the least direct gap 2.79 eV, as in HSE06. That is also its band gap. The calculated cell is nearly 4 copies of a smaller one, whose bands it folds together, so the least direct gap here may be an indirect gap of that smaller cell.", "The transition across r²SCAN's least direct gap, at Γ in this cell's folded zone, is weak: its Kane energy 2|p|²/m is 0.05 eV, as a mean over polarisations (0.06 across c and 0.05 along c). Several states lie at each end, and the Kane energy is summed over those at one end. The first transition at that point whose mean Kane energy is 1 eV or more lies 0.77 eV higher.", "Direct absorption that is under 1 per μm, but can still matter in a thick piece, begins at the least direct gap of 2.79 eV.", "The polarisations' onsets lie close together: their spread, from where one reaches 1 per μm to where all do, is 0.03 eV.", "Up to 10 eV, the mean ε₂, smoothed by 0.1 eV, has a peak of 7.4 at 6.4 eV.", "Sunlight (AM1.5G) offers 3.2 mA/cm² above the band gap of 2.79 eV, of which a film 500 nm thick on a mirror, with no reflection at its front, absorbs 1.4. With only the radiative loss of a perfect absorber with that gap, a film's efficiency would be 3.3%.", "The remaining notes are on the crystal's structure and ground state.", "The crystal's relaxation began in space group Cmmm with 18 atoms in the primitive cell, and ended within 0.03 Å of the higher symmetry of space group P4/mmm."]}, "run_times": {"this_property": ["HSE06 single point (18 atoms, 32 k-points): 11 s on 16 vCPUs (AMD EPYC).", "r²SCAN single point with independent-particle optics (18 atoms, 72 k-points, 36-point k-mesh for the optics, 156 bands, k·p interpolation between the k-points): 1.7 min on 4 vCPUs (AMD EPYC).", "r²SCAN single point with independent-particle optics (18 atoms, 72 k-points, 1 k-point for the optics, 56 empty bands): 22 s on 4 vCPUs (AMD EPYC).", "Together these used 11 vCPU-minutes."]}}